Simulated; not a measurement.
{"formula": "Cs3SrMg2H9", "space_group": "P-3m1", "property": "orbital make-up of the electronic states", "method": {"name": "r²SCAN, with Löwdin's projections of the states", "program": "our DFT code", "known_error": "In our tests on 61 crystals, our DFT code and VASP agreed within 0.05 eV on a centre and 1 point on a share nine times in ten, but another choice of orbitals often changes a share by 10 to 60% of itself, and typically moves a centre by 0.1 eV, or by 0.3 for an early metal's d and 0.7 for a metal's p."}, "notes": ["Our DFT code projects the states on free atoms' orbitals, made orthogonal by Löwdin's method, and our own script averages over energy, so counts and shares are approximate.", "A shell's centre is the mean energy of the middle 80% of its filled states, over all its element's atoms, and its marks are the means around their 10% and 90% points. Its count includes its share of the bonds, so a formally empty shell has one too.", "Energies are from the valence-band top, and states are counted down to −12 eV, or −17 for Cs 5p. A shell may have gaps between its marks, so its centre is a mean and needn't be a level. Weight in a distant band can pull a mark far out, and the centre too.", "The shares of the highest filled and the lowest empty state are means over any states that are degenerate with them. Those within 0.3 eV can differ, since a flatter band nearby can outweigh that state.", "The empty d shell of Sr is projected on for the shares, and not for the counts.", "The empty d shell of Cs isn't projected on, so the other atoms' shares take in part of that weight.", "The d shell of Sr is wide enough to take in part of the neighbours' states, so its weight in the filled states can be too high.", "These states are calculated without spin–orbit coupling, which would split Cs 5p.", "The remaining notes are on the crystal's structure and ground state.", "The gap in r²SCAN is typically 20 to 30% too narrow, by our tests."], "caution": "Some of these results are doubtful; see the notes after them.", "structure": {"cell": {"a": 6.235, "c": 7.659}, "sites": [["Cs", "1a", 0, 0, 0], ["Cs", "2d", "1/3", "2/3", 0.3246], ["Sr", "1b", 0, 0, 0.5], ["Mg", "2d", "1/3", "2/3", 0.8388], ["H", "3e", 0.5, 0, 0], ["H", "6i", 0.1826, 0.8174, 0.6886]], "relaxed_in": "r²SCAN", "starting_structure": "a calculated one from the Alexandria database"}, "values": {"filled_shells": {"Cs 5p": {"electrons_per_atom": 6.0, "centre_eV": -7.38, "lower_mark_eV": -7.8, "upper_mark_eV": -6.5}, "H 1s": {"electrons_per_atom": 1.6, "centre_eV": -1.1, "lower_mark_eV": -2.9, "upper_mark_eV": -0.2}}, "shares_within_0.3_eV_of_the_valence_band_top_percent": {"H 1s": 92, "Sr 4d": 2, "the rest": 5}, "shares_within_0.3_eV_of_the_conduction_band_bottom_percent": {"Sr 4d": 43, "H 1s": 2, "the rest": 55}, "shares_of_the_highest_filled_state_percent": {"H 1s": 95, "Sr 4d": 1, "the rest": 4}, "shares_of_the_lowest_empty_state_percent": {"Sr 4d": 5, "the rest": 95}}, "ground_state": {"method": "r²SCAN", "program": "our DFT code", "energy_above_hull_meV_per_atom": 47, "magnetic_order": "none"}, "notes_on_the_results": {"notes": ["The highest energy at which Cs 5p holds most of the states is −6.97 eV, and the next band begins 3.10 eV above that.", "The rest of the states lies in shells that aren't named, such as most elements' outer s, or in no orbital, as between the atoms. At the conduction-band bottom it is so large that the named shells are a poor description. Most metals' empty p shells aren't projected on, so their neighbours' counts and shares take in part of that weight."]}, "run_times": {"this_property": ["Our DFT code, r²SCAN single point with density of states, 2 runs (15 atoms, 100 k-points, 968-point k-mesh for the density of states): 14 to 17 s each on 16 vCPUs (Intel Xeon).", "Of these, the runs added for the analysis of the shells (methods run: r²SCAN) used 4.5 vCPU-minutes.", "Of these, the runs added for the analysis of the band edges (methods run: r²SCAN) used 3.7 vCPU-minutes.", "A calculation may also rest on runs that weren't added for it."]}}